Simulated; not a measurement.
{"formula": "K2BaGeO4", "space_group": "I-4", "property": "spin–orbit splittings at the band edges", "method": {"name": "r²SCAN with spin–orbit coupling", "program": "dft", "known_error": "In our tests on 11 semiconductors with no atom heavier than tellurium, r²SCAN's split-off energies were typically 5% under the measured ones (in Carrier and Wei, arXiv:cond-mat/0403409), while its gaps are usually too narrow, and its spin splittings have had only one test against measurement (Sakano et al., arXiv:1205.3005)."}, "notes": ["The bands, and so the gap, were made self-consistent with spin–orbit coupling, with no atom moved.", "Coordinates of k are in the reciprocal axes of the conventional cell.", "The remaining notes are on the crystal's structure and ground state.", "The gap in r²SCAN is typically 20 to 30% too narrow, by our tests."], "values": {"r²SCAN_gap_without_the_coupling_eV": 3.51, "r²SCAN_gap_with_the_coupling_eV": 3.5, "valence_top_at": "near k = (0.04, 0.63, 0)", "conduction_bottom_at": "Γ", "valence_spin_splitting_meV": 32, "conduction_spin_splitting_meV": 0, "conduction_spin_splitting_coefficient_α_eV_Å": "under 0.05"}, "structure": {"cell": {"a": 6.068, "c": 8.627}, "sites": [["K", "2a", 0, 0, 0], ["K", "2c", 0, 0.5, 0.25], ["Ba", "2b", 0, 0, 0.5], ["Ge", "2d", 0, 0.5, 0.75], ["O", "8g", 0.1712, 0.3193, 0.6423]], "relaxed_in": "r²SCAN", "starting_structure": "a calculated one from the Alexandria database"}, "ground_state": {"method": "r²SCAN", "program": "dft", "energy_above_hull_meV_per_atom": 86, "magnetic_order": "none"}, "notes_on_the_results": {"notes": ["Without the coupling, neither edge is a threefold level that lies clear of the other bands, so no split-off energy is given.", "Spins at the valence edge: the band's two branches lie 32 meV apart. The edge is a valley away from the k-points at which time reversal makes them meet, so it has no linear coefficient. Of such points the band comes nearest to the edge at the zone-boundary point k = (0.5, 0, 0.5), 57 meV lower, near which its branches part by 2αk, with α of 0.33 eV Å roughly along [3 −1 −3] and next to nothing across it.", "Spins at the conduction edge: the band's two branches lie within 1 meV of each other. Near Γ they have no splitting that is linear in k, or one with a coefficient under 0.05 eV Å."]}, "run_times": {"this_property": ["r²SCAN+SOC single point with band energies (8 atoms, 4×4×4 k-mesh, with a search for the band edges over many further k-points): 21 s on 16 vCPUs (Intel Xeon)."]}}